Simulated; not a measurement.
{"formula": "YBi3", "space_group": "Pmm2", "property": "relaxed structure and formation energy", "method": {"name": "r²SCAN+rVV10", "program": "dft"}, "notes": ["The values with spin–orbit coupling rest on a further run, with no atom moved. All the others leave it out. In our tests on four compounds of Pb, formation energies lay 0.12 eV per atom below measured enthalpies on average without the coupling, and 0.03 below with it.", "The hull is built from a list of measured and predicted phases of these elements, in the same method. Most of those were relaxed by a learned potential and then loosely by DFT, which in a few left the potential's cell as it was.", "In our tests the cohesive energies of 22 transition metals missed by 0.4 eV per atom on average, and a compound carries its elements' errors in proportion.", "Without spin–orbit coupling, which lowers free atoms of Tl, Pb, Bi and Po, the cohesive energy is too high.", "The states at the Fermi level are averaged over about 0.1 eV.", "A label such as Bi1 counts that element's sites, in the structure's order.", "The formation energy is relative to hcp Y (ferromagnetic in r²SCAN+rVV10, unlike the real metal; the moments lower that metal by about 40 meV per Y atom) and rhombohedral Bi."], "values": {"formation_energy_eV_per_atom": -0.488, "energy_above_hull_meV_per_atom": 83, "cohesive_energy_eV_per_atom": 3.48, "band_gap_eV": 0.0, "states_at_fermi_level_per_eV_per_atom": 0.08, "unenhanced_sommerfeld_coefficient_mJ_per_K2_per_mol_of_atoms": 0.19, "density_g_per_cm3": 9.06, "volume_Å3_per_atom": 32.79, "magnetic_order": "none", "formation_energy_with_spin_orbit_eV_per_atom": -0.461, "band_gap_with_spin_orbit_eV": 0.0, "states_at_fermi_level_with_spin_orbit_per_eV_per_atom": 0.13, "dimensions_of_bonding": 3, "is_polar": true, "nearest_neighbours_Å": {"Bi–Bi": 3.04, "Y–Bi": 3.19}, "neighbours": {"Y": "6 Bi (2 at 3.19, 2 at 3.21 and 2 at 3.26 Å) [octahedron, angles 82 to 98°]", "Bi1": "4 Bi (2 at 3.04 and 2 at 3.43 Å) and 2 Y at 3.21 Å", "Bi2": "4 Y (2 at 3.19 and 2 at 3.26 Å) and 2 Bi at 3.26 Å", "Bi3": "6 Bi (2 at 3.04, 2 at 3.26 and 2 at 3.43 Å) [octahedron, uneven bonds, angles 79 to 100°]"}, "lowest_mixture_of_other_formulas": [{"formula": "YBi", "space_group": "Fm-3m", "share_of_atoms": 0.5, "formation_energy_eV_per_atom": -1.141, "structure_is_from": "the Materials Project"}, {"formula": "Bi", "share_of_atoms": 0.5}], "energy_above_that_mixture_meV_per_atom": 83}, "structure": {"cell": {"a": 4.518, "b": 6.297, "c": 4.611}, "sites": [["Y", "1a", 0, 0, 0], ["Bi", "1b", 0, 0.5, 0.1383], ["Bi", "1c", 0.5, 0, 0.5101], ["Bi", "1d", 0.5, 0.5, 0.6976]], "relaxed_in": "r²SCAN+rVV10", "before_relaxation": {"source": "a calculated one from the Alexandria database", "space_group": "Pmm2", "cell": {"a": 4.539, "b": 6.324, "c": 4.69}, "sites": [["Y", "1a", 0, 0, 0], ["Bi", "1b", 0, 0.5, 0.159], ["Bi", "1c", 0.5, 0, 0.5133], ["Bi", "1d", 0.5, 0.5, 0.7162]]}}, "notes_on_the_results": {"notes": ["DFT reaches this structure both by itself and after a learned potential has taken the relaxation's first steps. No distortion of lower symmetry was looked for, except any that an order of spins or orbitals brings, so the crystal may be unstable against one.", "Another structure of this formula, one from the Materials Project in space group I4/mmm, lies 80 meV per atom above the crystal.", "No moments survive from a start with parallel spins.", "Its electrons could fill whole bands, but these overlap the next by at least 0.85 eV."], "on_the_method": {"known_error": "On compounds with a large volume per atom in our tests, it missed measured formation enthalpies by 0.06 eV per atom and volumes by 1.7% on average. Its competing phases and elements may have used any of our builds. Put on one zero, their energies agreed within 0.13 meV per atom in nine of ten, but about one magnetic run in fifty ended in another state."}}, "run_times": {"relaxation_and_ground_state": ["The learned potential PET-MAD, first guess at the structure, which DFT may not use (4 atoms): 10 s on 4 vCPUs (Intel Xeon).", "r²SCAN+rVV10 single point, 4 runs (4 atoms): from 8 s (240 k-points, light settings) to 12 s (240 k-points, spin-polarised, light settings) on 4 vCPUs (AMD EPYC), summing to 38 s.", "r²SCAN+rVV10 relaxation, 2 runs (4 atoms): 12 s (96 k-points, 6 steps) and 25 s (280 k-points, 7 steps) on 4 vCPUs (AMD EPYC).", "r²SCAN+rVV10 relaxation (4 atoms, 1,584 k-points, 8 steps): 36 s on 16 vCPUs (AMD EPYC).", "r²SCAN+rVV10 single point with band energies (4 atoms, 350 k-points, bands at 300 k-points): 6 s on 16 vCPUs (AMD EPYC).", "r²SCAN+rVV10 single point with density of states (4 atoms, 1,521 k-points): 18 s on 16 vCPUs (AMD EPYC).", "r²SCAN+rVV10+SOC single point with density of states (4 atoms, 1,521 k-points): 26 s on 16 vCPUs (AMD EPYC).", "Together these used 29 vCPU-minutes."]}}